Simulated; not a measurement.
{"formula": "SrIn2Al2", "space_group": "I4/mmm", "property": "plasma frequency and Fermi velocity", "method": {"name": "r²SCAN", "program": "The DFT code and BoltzTraP2 26.3.1", "known_error": "In our tests on 28 metals, its plasma frequencies missed the measured ones by 13% in the median and were mostly too high, most of all in the magnets Fe and FeSn, at 1.7 and 2.6 times the measured."}, "notes": ["BoltzTraP2 interpolated the bands from 14849 irreducible k-points. The sums over the Fermi surface are at 300 K, without spin–orbit coupling. The plasma frequency is Drude's, unscreened. All electrons are taken to have one mean free path λ, which isn't calculated. Correlations that make electrons heavier are left out."], "structure": {"cell": {"a": 4.73, "c": 11.386}, "sites": [["Sr", "2a", 0, 0, 0], ["In", "4d", 0, 0.5, 0.25], ["Al", "4e", 0, 0, 0.3874]], "relaxed_in": "r²SCAN", "starting_structure": "a calculated one from the Alexandria database"}, "values": {"plasma_frequency_eV": 4.36, "rms_fermi_velocity_1e5_m_per_s": 9.83, "resistivity_times_mean_free_path_1e-16_ohm_m2": 27.1, "lowest_plasma_frequency_eV": 2.67, "highest_plasma_frequency_eV": 5.0, "resistivity_times_mean_free_path_along_best_axis_1e-16_ohm_m2": 21.3, "resistivity_times_mean_free_path_along_worst_axis_1e-16_ohm_m2": 58.2}, "ground_state": {"method": "r²SCAN", "program": "dft", "energy_above_hull_meV_per_atom": 51, "magnetic_order": "none"}, "notes_on_the_results": {"notes": ["The plasma frequency is 5.00 eV in the ab plane and 2.67 along c, with a root mean square of 4.36. On their own k-mesh, these sums have 0.19 states per eV and atom at the Fermi level.", "The resistivity times λ is 21.3 × 10⁻¹⁶ Ω m² in the ab plane and 58.2 along c, with a harmonic mean of 27.1."]}, "run_times": {"this_property": ["r²SCAN single point with band energies, 8 runs (5 atoms, 400 k-points): from 8 s (bands at 65 k-points) to 18 s (bands at 320 k-points) on 4 vCPUs (AMD EPYC), summing to 1.8 min.", "r²SCAN single point with band energies, 9 runs (5 atoms, 400 k-points): from 8 s (bands at 387 k-points) to 25 s (bands at 3,712 k-points) on 16 vCPUs (AMD EPYC), summing to 2.7 min.", "BoltzTraP2, band interpolation and Boltzmann transport, 5 runs (5 atoms, 4 bands): from 7 s (65 irreducible k-points) to 80 s (2,616 irreducible k-points) on 4 vCPUs (AMD EPYC), summing to 2.2 min.", "BoltzTraP2, band interpolation and Boltzmann transport, 2 runs (5 atoms, 4 bands): 5.1 min (6,902 irreducible k-points) and 20 min (14,849 irreducible k-points) on 32 vCPUs.", "Together these used 14 vCPU-hours."]}}